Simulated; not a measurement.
{"formula": "Ti2CS", "space_group": "P6_3/mmc", "property": "sound speeds, the Debye temperature, and rough estimates of the thermal conductivity", "method": {"name": "Christoffel's equation for sound, starting from the crystal as relaxed in vdW-DF-cx", "program": "VASP 6.6.1", "run_in": "vdW-DF-cx", "by_quantity": ["Debye temperature, longitudinal speed of sound, transverse speed of sound: vdW-DF-cx, from the elastic constants"], "in_general": "The elastic constants, from strained cells in the ground state's own method, give the speeds and the Debye temperature. Cahill's model gives the conductivity of a glass, and Slack's formula a rough one for the crystal, with no scattering calculated and the anharmonicity guessed from Poisson's ratio. In our test on 51 measured crystals, with r²SCAN's elastic constants, Slack's was typically off by a factor of 2.6, either way. The ground state's own program gives the stresses. Our own scripts fit the elastic constants to them, and apply the published formulas."}, "structure": {"cell": {"a": 3.175, "c": 11.179}, "sites": [["Ti", "4f", "1/3", "2/3", 0.5996], ["C", "2a", 0, 0, 0], ["S", "2c", "1/3", "2/3", 0.25]], "relaxed_in": "vdW-DF-cx", "starting_structure": "a measured one from the Crystallography Open Database"}, "values": {"longitudinal_sound_speed_of_a_polycrystal_in_km/s": 8.98, "shear_sound_speed_of_a_polycrystal_in_km/s": 5.48, "Debye_mean_of_the_sound_speeds_in_km/s": 6.04, "highest_sound_speed_in_any_direction_in_km/s": 9.35, "lowest_sound_speed_in_any_direction_in_km/s": 5.1, "acoustic_impedance_of_a_polycrystal_in_MRayl": 42.7, "Debye_temperature_from_the_elastic_constants_in_K": 781, "least_lattice_thermal_conductivity_at_300_K_by_Cahill's_model_in_W/(m_K)": 1.48, "lattice_thermal_conductivity_at_300_K_by_Slack's_formula_in_W/(m_K)": null}, "notes_on_the_results": {"notes": ["Sound, from the elastic constants by VASP's vdW-DF-cx: in a polycrystal 8.98 km/s lengthwise and 5.48 in shear, from a bulk modulus of 193 GPa, a shear modulus of 143 GPa and a density of 4.76 g/cm³. Its acoustic impedance is 42.7 MRayl.", "The three waves' speeds in km/s are 8.60, 6.10 and 5.10 along a; 8.88, 6.10 and 6.10 along c. Over all directions they range from 5.10 to 9.35.", "Debye temperature: 781 K, from a mean speed of 6.04 km/s, which is over the single crystal's directions and weights the slowest waves most.", "Cahill's model gives 1.48 W/(m K) at 300 K for the conductivity that its lattice would have as a glass, which is roughly the least that it could have.", "In vdW-DF-cx it is a metal, whose electrons carry and scatter heat, so Slack's estimate is left out."]}, "run_times": {"this_calculation": ["The learned potential PET-OMat, finite-difference Hessian to precondition DFT's relaxation, 4 runs (8 atoms): 8 to 9 s each on 4 vCPUs (Intel Xeon), summing to 34 s.", "VASP, vdW-DF-cx relaxation in a fixed cell for the elastic constants, 4 runs (8 atoms, 2,646 k-points): from 7.6 min to 30 min (both of those: 3 steps) on 16 vCPUs (AMD EPYC), summing to 62 min.", "Together these used 16 vCPU-hours."]}}